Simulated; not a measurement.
{"formula": "Fe2NiPd", "space_group": "I4/mmm", "property": "optical response and colour of a metal", "method": {"name": "r²SCAN", "program": "dft", "known_error": "In our tests on 21 metals, its reflectance near 633 nm missed the measured one by 4 percentage points in the median, but by 19 to 28 in copper, TiN and AuAl₂, and in an earlier test by 38 in VN."}, "notes": ["The spectrum is that of independent particles, without local fields or spin–orbit coupling. The free electrons' damping isn't calculated, but taken as 0.1 eV. The transitions between bands are smeared by 0.1 eV, and their lifetimes, which would smooth peaks and dips, are left out.", "A reflectance is a flat surface's at normal incidence, and the colour is that of its mirror reflection in daylight. They and ε are means over polarisations. The film is free-standing and has that mean ε, and the sunlight is AM1.5G. The sphere is far smaller than the wavelength, and a value for a range is a mean over photon energy. The dip is the lowest clear local minimum from 390 to 750 nm, and its place is only rough.", "These are the figures of the magnetic order that is given, and can change much with that order. The plasma energy and colour can be far off if the moments are false.", "The lowest plasmon is taken as the first energy at which ε₁ rises through zero with an ε₂ under 2, or under 5 if that zero is sharp. The strongest peak of energy loss can lie far higher. Over 8 eV ε₁ often grazes zero, so the plasmon can be many eV wide, and another zero could have counted. Its energy hasn't been tested against measurement.", "The remaining notes are on the crystal's structure and ground state.", "r²SCAN puts the magnetic metals Cr, Fe and Co too low in energy beside many of their compounds, so one that has been made can seem unstable, most of all where that element is among its competing phases.", "r²SCAN can give a metal moments that are too large, or that the real one lacks, and can choose the wrong order."], "structure": {"cell": {"a": 3.671, "c": 7.4}, "sites": [["Fe", "4d", 0, 0.5, 0.25], ["Ni", "2a", 0, 0, 0], ["Pd", "2b", 0, 0, 0.5]], "relaxed_in": "r²SCAN", "starting_structure": "a calculated one from the Alexandria database"}, "values": {"unscreened_plasma_energy_of_free_electrons_eV": 6.91, "least_unscreened_plasma_energy_over_polarisations_eV": 6.67, "polarisation_of_plasmon_and_onset": "none, as they are those of the mean ε", "lowest_plasmon_eV": 10.37, "interband_onset_eV": null, "reflectance_percent": {"450 nm": 57, "550 nm": 61, "633 nm": 63, "650 nm": 63}, "permittivity_at_633_nm": {"ε1": -7.6, "ε2": 25}, "dip_in_reflectance": {"wavelength_nm": 460, "reflectance_percent": 56}, "interband_ε2": {"0.5 eV": 25, "0.75 eV": 10, "1 eV": 11, "1.25 eV": 17, "1.5 eV": 27, "2 eV": 23, "3 eV": 17, "5 eV": 5.9}, "plasmonic_quality_−ε1/ε2_at_633_nm": 0.31, "colour_CIELAB": {"L*": 82, "a*": 1, "b*": 3, "C*": 3}, "sunlight_absorbed_by_an_opaque_piece_percent": 34, "daylight_through_a_10_nm_film_percent": 20, "width_of_hyperbolic_range_eV": 0.0, "absorption_of_a_small_sphere_in_water_um2_per_um3": {"400 to 700 nm": 14, "700 to 1350 nm": 5.4}, "mean_interband_ε2_from_800_to_2500_nm": 16}, "ground_state": {"method": "r²SCAN", "program": "dft", "energy_above_hull_meV_per_atom": 30, "magnetic_order": "ferromagnetic"}, "notes_on_the_results": {"notes": ["The free electrons' plasma energy is 6.91 eV (7.0 across c and 6.7 along c). The mean ε₁ first rises through zero at 1.36 eV, but with an ε₂ of 23 that is too damped to count as a plasmon. The lowest zero that is sharp, or has little loss, is the plasmon at 10.37 eV. By axis, the lowest plasmons are: none under 8 eV (a zero at 1.26 eV is too damped) across c and 7.56 eV (a zero at 2.47 eV is too damped) along c.", "Up to 8 eV, the mean ε₂ of the transitions between bands has a local peak of 30 at 1.7 eV. It is already over 1 at 0.3 eV, the lowest energy that is looked at, so no onset is given. A clear window, in which it stays under 1 just above the plasmon, is looked for only where the plasmon lies under 5 eV.", "At 633 nm, depending on the polarisation, it reflects 66% across c and 58% along c, a contrast of 7 points by the unrounded values.", "The absorption of a small sphere of it in water has no strong, clear peak between 0.5 and 5 eV, but rises to 87 μm² per μm³ by 5 eV. The sphere's plasmon needs ε₁ near −3.5 and a small ε₂.", "From 7.56 eV to 8 eV, the highest that is looked at, ε₁ is negative for one polarisation and positive for another, and that is the widest of several such stretches. But to count as hyperbolic it has to be larger in size than ε₂ in both, and no such range is 0.05 eV wide. Within that stretch it comes nearest at 7.76 eV, where ε is −0.52 + 3.2i across c and 0.42 + 3.2i along c."]}, "run_times": {"this_property": ["r²SCAN single point with independent-particle optics (4 atoms, 4,500 k-points, 2,250-point k-mesh for the optics, 76 bands, k·p interpolation between the k-points, spin-polarised): 2.8 min on 4 vCPUs (Intel Xeon)."]}}